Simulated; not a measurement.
{"formula": "Zr2Co2Ir2ZnAl", "space_group": "P-4m2", "property": "plasma frequency and Fermi velocity", "method": {"name": "r²SCAN", "program": "The DFT code and BoltzTraP2 26.3.1", "known_error": "In our tests on 28 metals, its plasma frequencies missed the measured ones by 13% in the median and were mostly too high, most of all in the magnets Fe and FeSn, at 1.7 and 2.6 times the measured."}, "notes": ["BoltzTraP2 interpolated the bands from 164 irreducible k-points. The sums over the Fermi surface are at 300 K, without spin–orbit coupling, averaged over magnetic domains. The plasma frequency is Drude's, unscreened. All electrons are taken to have one mean free path λ, which isn't calculated. Correlations that make electrons heavier are left out.", "These are the figures of the magnetic order that is given, and can change much with that order.", "The remaining notes are on the crystal's structure and ground state.", "r²SCAN puts the magnetic metals Cr, Fe and Co too low in energy beside many of their compounds, so one that has been made can seem unstable, most of all where that element is among its competing phases.", "r²SCAN can give a metal moments that are too large, or that the real one lacks, and can choose the wrong order."], "structure": {"cell": {"a": 4.392, "c": 6.231}, "sites": [["Zr", "1a", 0, 0, 0], ["Zr", "1c", 0.5, 0.5, 0.5], ["Co", "2g", 0, 0.5, 0.2513], ["Ir", "2g", 0, 0.5, 0.744], ["Zn", "1b", 0.5, 0.5, 0], ["Al", "1d", 0, 0, 0.5]], "relaxed_in": "r²SCAN", "starting_structure": "a calculated one from the Open Quantum Materials Database"}, "values": {"plasma_frequency_eV": 3.76, "rms_fermi_velocity_1e5_m_per_s": 5.27, "resistivity_times_mean_free_path_1e-16_ohm_m2": 19.3, "lowest_plasma_frequency_eV": 3.73, "highest_plasma_frequency_eV": 3.82, "resistivity_times_mean_free_path_along_best_axis_1e-16_ohm_m2": 19.2, "resistivity_times_mean_free_path_along_worst_axis_1e-16_ohm_m2": 19.4}, "ground_state": {"method": "r²SCAN", "program": "dft", "energy_above_hull_meV_per_atom": 53, "magnetic_order": "antiferromagnetic"}, "notes_on_the_results": {"notes": ["The plasma frequency is 3.73 eV in the ab plane and 3.82 along c, with a root mean square of 3.76. On their own k-mesh, these sums have 0.29 states per eV and atom at the Fermi level.", "The resistivity times λ is 19.2 × 10⁻¹⁶ Ω m² in the ab plane and 19.4 along c, with a harmonic mean of 19.3."]}, "run_times": {"this_property": ["r²SCAN single point with band energies, 3 runs (16 atoms, 360 k-points, spin-polarised): from 78 s (bands at 75 k-points) to 2.7 min (bands at 320 k-points) on 16 vCPUs (Intel Xeon), summing to 5.4 min.", "BoltzTraP2, band interpolation and Boltzmann transport, 2 runs (16 atoms, 18 bands): 6 s (164 irreducible k-points) and 7 s (75 irreducible k-points) on 4 vCPUs (AMD EPYC).", "Together these used 87 vCPU-minutes."]}}